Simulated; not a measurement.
{"formula": "InGa2CrSe6", "space_group": "C2/c", "property": "magnetic ground state among collinear orders", "method": {"name": "r²SCAN", "program": "dft", "known_error": "On insulators without a U in our tests, it told rightly whether a magnet has a net moment or is an antiferromagnet in 124 of 135, missed measured ordered moments by 0.4 μB on average, and gave an order to 9 of 22 that really have none. Its competing phases and elements may have used any of our builds. Put on one zero, their energies agreed within 0.13 meV per atom in nine of ten, but about one magnetic run in fifty ended in another state."}, "notes": ["The moments are spins alone, and a site's is that within a sphere whose radius is about 0.4 of its atom's shortest bond.", "A label such as Se1 counts that element's sites, in the structure's order."], "caution": "Some of these results are doubtful; see the notes after them.", "structure": {"cell": {"a": 12.573, "b": 11.543, "c": 6.694, "beta": 101.84}, "sites": [["In", "4e", 0, 0.2341, 0.25], ["Ga", "8f", 0.1889, 0.0941, 0.7965], ["Cr", "4e", 0, 0.5888, 0.25], ["Se", "8f", 0.109, 0.4206, 0.1172], ["Se", "8f", 0.1291, 0.2704, 0.6197], ["Se", "8f", 0.1313, 0.079, 0.1124]], "relaxed_in": "r²SCAN", "starting_structure": "a calculated one from the Alexandria database"}, "values": {"magnetic_order": "antiferromagnetic", "kind_of_order_is_decided_in_this_method": true, "net_moment_μB_per_formula_unit": 0.0, "site_moments_μB": {"Cr": [2.95, -2.95], "Se1": [0.07, -0.07], "Se2": [0.04, -0.04]}, "list_of_orders": [{"order": "the ground state's order (spins opposed in none of the Cr–Cr pairs at 3.92 Å and half at 7.48 Å)", "energy_meV_per_magnetic_atom": -1.1}, {"order": "spins opposed in none of the Cr–Cr pairs at 3.92 Å and all at 7.48 Å", "energy_meV_per_magnetic_atom": -1.0}, {"order": "parallel spins", "energy_meV_per_magnetic_atom": 0}, {"order": "spins opposed in half of the Cr–Cr pairs at 3.92 Å and all at 7.48 Å", "energy_meV_per_magnetic_atom": 4.3}, {"order": "spins opposed in all of the Cr–Cr pairs at 3.92 Å and all at 7.48 Å", "energy_meV_per_magnetic_atom": 19.6}]}, "ground_state": {"method": "r²SCAN", "program": "dft", "energy_above_hull_meV_per_atom": 83}, "notes_on_the_results": {"notes": ["By their coarse meshes of k-points, the list's energies can be several meV off.", "Spins are parallel out to 6.69 Å, and opposed in half of the Cr–Cr pairs at 7.48 Å and in half at 8.53 Å. The spins form (110) layers 1.5 to 6.9 Å apart, two up and two down.", "This is the lowest state found from ten collinear starts. The list's distances and energies, per Cr, are from rougher runs with fewer k-points, on the structure relaxed from parallel spins. With the full k-points, and relaxed only where that promised a gain, this state lies 1.1 meV per Cr below parallel spins. Relaxing this order promised next to no gain, so its structure is the one to which the parallel start relaxed. The list leaves out further states, from +4.7 up.", "Without a U, the gap in r²SCAN of a compound with moments on an open d shell can be several times too narrow."]}}